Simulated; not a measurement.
{"formula": "CaLaIn4", "space_group": "F-43m", "property": "optical response and colour of a metal", "method": {"name": "r²SCAN", "program": "dft", "known_error": "In our tests on 21 metals, its reflectance near 633 nm missed the measured one by 4 percentage points in the median, but by 19 to 28 in copper, TiN and AuAl₂, and in an earlier test by 38 in VN."}, "notes": ["The spectrum is that of independent particles, without local fields or spin–orbit coupling. The free electrons' damping isn't calculated, but taken as 0.1 eV. The transitions between bands are smeared by 0.1 eV, and their lifetimes, which would smooth peaks and dips, are left out.", "A reflectance is a flat surface's at normal incidence, and the colour is that of its mirror reflection in daylight. They and ε are means over polarisations. The film is free-standing and has that mean ε, and the sunlight is AM1.5G. The sphere is far smaller than the wavelength, and a value for a range is a mean over photon energy. The dip is the lowest clear local minimum from 390 to 750 nm, and its place is only rough.", "r²SCAN misplaces the f levels of La, so the transitions from or to them are unreliable.", "The lowest plasmon is taken as the first energy at which ε₁ rises through zero with an ε₂ under 2, or under 5 if that zero is sharp. The strongest peak of energy loss can lie far higher. Over 8 eV ε₁ often grazes zero, so the plasmon can be many eV wide, and another zero could have counted. Its energy hasn't been tested against measurement."], "values": {"unscreened_plasma_energy_of_free_electrons_eV": 3.9, "lowest_plasmon_eV": 11.43, "interband_onset_eV": null, "reflectance_percent": {"450 nm": 59, "550 nm": 55, "633 nm": 61, "650 nm": 63}, "permittivity_at_633_nm": {"ε1": -7.2, "ε2": 19}, "dip_in_reflectance": {"wavelength_nm": 540, "reflectance_percent": 55}, "interband_ε2": {"0.5 eV": 79, "0.75 eV": 60, "1 eV": 39, "1.25 eV": 38, "1.5 eV": 32, "2 eV": 18, "3 eV": 15, "5 eV": 4.4}, "plasmonic_quality_−ε1/ε2_at_633_nm": 0.38, "colour_CIELAB": {"L*": 80, "a*": 3, "b*": -2, "C*": 4}, "sunlight_absorbed_by_an_opaque_piece_percent": 36, "daylight_through_a_10_nm_film_percent": 23, "absorption_of_a_small_sphere_in_water_um2_per_um3": {"400 to 700 nm": 14, "700 to 1350 nm": 4.2}, "mean_interband_ε2_from_800_to_2500_nm": 47}, "structure": {"cell": {"a": 8.663}, "sites": [["Ca", "4a", 0, 0, 0], ["La", "4c", 0.25, 0.25, 0.25], ["In", "16e", 0.625, 0.625, 0.625]], "relaxed_in": "r²SCAN", "starting_structure": "a calculated one from the Alexandria database"}, "ground_state": {"method": "r²SCAN", "program": "dft", "energy_above_hull_meV_per_atom": 105, "magnetic_order": "none"}, "notes_on_the_results": {"notes": ["With the transitions between bands, the lowest plasmon lies at 11.43 eV, where the mean ε₁ rises through zero and ε₂, with the free electrons' part, is 0.16.", "The mean ε₂ of the transitions between bands is already over 1 at 0.3 eV, the lowest energy that is looked at, so no onset is given. A clear window, in which it stays under 1 just above the plasmon, is looked for only where the plasmon lies under 5 eV.", "The absorption of a small sphere of it in water has no strong, clear peak between 0.5 and 5 eV, but rises to 101 μm² per μm³ by 5 eV. The sphere's plasmon needs ε₁ near −3.5 and a small ε₂."]}, "run_times": {"this_property": ["r²SCAN single point with independent-particle optics (6 atoms, 7×7×7 k-mesh, 100 bands, k·p interpolation between the k-points): 37 s on 4 vCPUs (Intel Xeon)."]}}